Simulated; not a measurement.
{"material": "amorphous Sb₃₂Si₃₂Te₃₆", "family": "selector and phase-change alloys", "design": {"base": "Te", "second": "Sb", "second_percent": 32, "third": "Si", "third_percent": 32, "fourth": null, "fourth_percent": 0}, "nominal_atomic_percent": {"Sb": 32.0, "Si": 32.0, "Te": 36.0}, "method": "One cell of this glass, which learned potentials quenched from the melt and DFT then relaxed. One cell's values scatter about the glass's. The melts were cooled under a load, which was chosen to bring six trial glasses near their measured densities. So fast a quench leaves more disorder than a real glass has, and the composition may really crystallise or unmix. VASP then calculated the cells in r²SCAN+rVV10 at one k-point, without spin. A cell counts as relaxed if no force is over 0.15 eV/Å. A learned potential proposes how the ions follow a strain or a field, and directions in which it slides are pinned. That can leave one cell's modulus a fifth too high. The moduli are Voigt's averages, an upper bound. Neighbours are counted within 0.4 Å of the sum of their covalent radii but not across four-membered rings, and their means are over the atoms. The mean bond length averages each kind of bond's median. The formation energy is from the elements' crystals and molecules, whose runs had their own cutoff and k-meshes, with no correction. The electrons' responses are plain r²SCAN's. The spectrum is of independent electrons on a finer mesh, with the empty bands raised by HSE06's shift. Tauc's line is fitted where α is 100,000 to 400,000 per cm. The index is at 1550 nm, from that spectrum alone. The index leaves out the defects' absorption, below the Tauc gap or under 0.25 eV in r²SCAN. A nearly gapless cell's index can be a fifth from the others'.", "check_against_measurements": {"summary": "Against measurements on chalcogenide films and glasses, this method's mean error, and its root-mean-square error in a change, were: density 3% low and 4% (32 cases, and 1 with no value); Young's modulus 14% low and 20% (32 cases); index 7% high and 11% (18 cases); dielectric constant κ 4% high and 24% (8 cases, and 2 with no value); Tauc gap 22% low and 29% (27 cases). Over amorphous materials of all sorts, they were 1% high and 2% for 50 bond lengths, and 1% high and 13% for 53 coordination numbers. Between like materials the Tauc gap did no better than predicting no change. There were too few cases to judge dielectric constant κ. No formation energy or thermal conductivity was compared.", "properties": {"density": {"bar": "met", "least_change_taken_as_resolved": "10%"}, "Young's modulus": {"bar": "missed, with an error in a change of 20%, against a bar of 13% and 44% for predicting no change", "least_change_taken_as_resolved": "22%"}, "refractive index": {"bar": "missed, with an error in a change of 11%, against a bar of 3.5% and 22% for predicting no change", "least_change_taken_as_resolved": "13%"}, "mean bond length": {"bar": "missed, with an error in a change of 2.7% among films, against a bar of 2% and 22% for predicting no change", "least_change_taken_as_resolved": "4%"}, "mean coordination number": {"bar": "missed, with an error in a change of 13% (15% among films), against a bar of 10% and 69% for predicting no change", "least_change_taken_as_resolved": "17%"}}, "failed": {"Tauc gap, between like materials": "an error in a change of 29%, against a bar of 9% and 24% for predicting no change"}}, "atoms_in_the_cell": {"Sb": 32, "Si": 32, "Te": 36}, "density_g_per_cm3": 4.959, "youngs_modulus_gpa": 28.908, "mean_coordination": 2.96, "mean_bond_length_angstrom": 2.631, "formation_energy_ev_per_atom": 0.093, "refractive_index": 4.326, "tauc_gap_ev": 0.762, "bulk_modulus_gpa": 21.156, "shear_modulus_gpa": 11.361, "electronic_dielectric_constant": 15.278, "hse06_gap_between_levels_at_gamma_ev": 0.779, "failures": [], "structure_from_the_learned_potential": {"cubic_cell_side_angstrom": 14.578, "positions_angstrom": {"Sb": [[8.539, 1.225, 1.378], [0.089, 10.224, 7.328], [8.85, 10.021, 8.177], [1.982, 5.274, 3.872], [1.662, 14.256, 13.794], [4.139, 2.283, 2.771], [7.654, 6.095, 0.405], [12.614, 11.775, 0.286], [6.51, 14.102, 12.136], [9.114, 1.91, 6.717], [5.059, 6.039, 1.585], [8.859, 12.917, 8.433], [4.118, 6.041, 13.459], [11.332, 8.028, 13.877], [2.488, 4.883, 10.464], [9.201, 9.117, 1.038], [6.144, 13.599, 9.243], [11.614, 0.236, 8.37], [11.963, 10.846, 6.393], [13.91, 4.387, 3.102], [5.829, 8.888, 2.045], [2.865, 10.556, 11.115], [1.263, 1.299, 5.456], [8.231, 3.995, 2.295], [5.697, 0.87, 0.757], [12.529, 9.673, 3.8], [3.869, 8.915, 4.129], [1.607, 7.936, 2.752], [12.272, 13.674, 5.801], [9.975, 12.993, 14.444], [5.01, 6.032, 5.25], [2.698, 1.999, 10.348]], "Si": [[10.627, 13.931, 12.129], [0.754, 0.506, 1.538], [8.931, 2.665, 13.733], [4.246, 4.623, 7.385], [4.625, 9.327, 14.371], [12.966, 13.03, 9.657], [0.352, 12.602, 8.476], [1.018, 11.656, 5.331], [10.762, 4.619, 4.928], [4.952, 2.417, 6.899], [5.855, 2.272, 4.756], [11.386, 6.35, 10.132], [11.324, 5.66, 0.512], [9.78, 12.236, 10.774], [5.167, 12.982, 1.504], [14.405, 11.457, 3.329], [3.241, 12.801, 2.873], [8.68, 4.454, 6.038], [6.377, 7.704, 6.752], [11.09, 3.674, 13.791], [12.886, 14.198, 11.647], [2.365, 0.383, 3.237], [10.423, 5.311, 2.683], [14.157, 12.876, 13.1], [3.257, 11.354, 4.719], [0.253, 13.614, 6.343], [14.442, 2.656, 1.216], [13.586, 1.815, 11.257], [1.081, 1.806, 12.367], [12.151, 3.668, 11.684], [6.914, 4.334, 4.538], [4.944, 9.316, 7.907]], "Te": [[13.486, 5.819, 11.458], [8.055, 6.067, 7.947], [0.219, 10.558, 12.208], [2.739, 8.658, 8.947], [9.002, 1.234, 11.556], [1.606, 11.321, 1.506], [4.671, 1.68, 12.32], [4.736, 11.609, 6.748], [7.767, 9.509, 5.666], [14.023, 1.834, 8.756], [10.417, 4.018, 9.859], [11.343, 2.193, 4.715], [11.945, 7.467, 7.916], [6.969, 11.918, 2.723], [2.361, 8.212, 13.96], [8.437, 11.213, 12.69], [0.836, 7.358, 5.415], [1.759, 4.729, 7.709], [13.693, 6.347, 1.091], [9.418, 7.489, 3.359], [13.281, 13.681, 2.466], [12.539, 5.08, 6.632], [6.003, 8.054, 12.663], [11.787, 10.831, 10.257], [3.423, 0.428, 6.99], [4.525, 11.824, 13.827], [2.432, 13.039, 9.875], [9.776, 7.776, 11.47], [6.392, 10.254, 9.776], [5.154, 5.355, 9.626], [10.298, 11.112, 2.893], [1.236, 3.769, 13.962], [6.672, 1.921, 8.693], [7.557, 0.43, 4.838], [12.205, 1.732, 0.387], [7.244, 4.324, 12.84]]}}, "structure_relaxed_by_dft": {"cubic_cell_side_angstrom": 14.649, "positions_angstrom": {"Sb": [[8.601, 1.32, 1.515], [0.115, 10.286, 7.35], [8.794, 10.038, 8.21], [1.906, 5.343, 3.84], [1.626, 14.286, 13.901], [4.191, 2.315, 2.799], [7.675, 6.179, 0.327], [12.565, 11.438, 14.634], [6.574, 14.153, 12.174], [9.199, 1.935, 6.808], [5.098, 6.053, 1.58], [8.892, 12.964, 8.429], [4.144, 6.118, 13.507], [11.388, 8.068, 13.96], [2.541, 4.952, 10.493], [9.275, 9.196, 1.126], [6.183, 13.651, 9.271], [11.646, 0.217, 8.467], [12.054, 10.824, 6.453], [13.943, 4.366, 3.052], [5.832, 8.929, 2.145], [2.868, 10.548, 11.17], [1.224, 1.282, 5.427], [8.263, 4.086, 2.317], [5.775, 0.953, 0.799], [12.673, 9.876, 3.745], [3.812, 8.993, 4.19], [1.525, 8.058, 2.769], [12.308, 13.664, 5.924], [10.109, 12.902, 14.43], [5.066, 6.03, 5.202], [2.731, 2.029, 10.406]], "Si": [[10.715, 13.944, 12.142], [0.814, 0.543, 1.577], [9.006, 2.663, 13.829], [4.322, 4.655, 7.407], [4.686, 9.446, 14.494], [13.046, 13.079, 9.727], [0.36, 12.672, 8.527], [0.973, 11.737, 5.324], [10.821, 4.588, 4.947], [4.964, 2.405, 6.942], [5.897, 2.251, 4.807], [11.46, 6.378, 10.217], [11.337, 5.657, 0.495], [9.84, 12.293, 10.754], [5.187, 13.087, 1.478], [14.445, 11.75, 3.307], [3.277, 12.898, 2.875], [8.741, 4.469, 6.065], [6.418, 7.748, 6.673], [11.178, 3.642, 13.891], [12.974, 14.233, 11.731], [2.44, 0.42, 3.251], [10.495, 5.341, 2.719], [14.156, 12.928, 13.248], [3.221, 11.458, 4.73], [0.242, 13.683, 6.394], [14.527, 2.642, 1.163], [13.643, 1.78, 11.334], [1.083, 1.775, 12.432], [12.238, 3.649, 11.793], [6.973, 4.306, 4.578], [4.906, 9.294, 7.908]], "Te": [[13.566, 5.811, 11.525], [8.092, 6.161, 7.915], [0.176, 10.641, 12.319], [2.759, 8.586, 9.092], [9.053, 1.217, 11.65], [1.58, 11.485, 1.499], [4.677, 1.636, 12.42], [4.644, 11.639, 6.817], [7.751, 9.654, 5.634], [14.024, 1.843, 8.819], [10.506, 4.041, 9.976], [11.444, 2.177, 4.769], [12.043, 7.428, 7.974], [7.008, 11.956, 2.625], [2.427, 8.325, 13.966], [8.418, 11.289, 12.615], [0.689, 7.369, 5.381], [1.816, 4.802, 7.749], [13.692, 6.376, 1.09], [9.56, 7.552, 3.413], [13.504, 14.094, 2.819], [12.547, 4.983, 6.716], [6.07, 8.106, 12.799], [11.847, 10.868, 10.226], [3.409, 0.427, 6.979], [4.566, 11.922, 13.85], [2.431, 13.081, 9.953], [9.849, 7.858, 11.533], [6.344, 10.267, 9.792], [5.251, 5.364, 9.672], [10.383, 11.221, 2.909], [1.199, 3.795, 13.974], [6.688, 1.904, 8.746], [7.646, 0.44, 4.919], [12.266, 1.674, 0.413], [7.346, 4.333, 12.887]]}}, "run_times": ["melt and quench on a learned NEP in LAMMPS, and an anneal on PET-MAD-S 1.6, 6 runs (100 atoms): 1,237 to 1,285 s each on 4 vCPUs (AMD EPYC).", "r²SCAN+rVV10 relaxation in VASP, 6 runs (100 atoms): 309 to 907 s each on 16 vCPUs (AMD EPYC, Intel Xeon).", "r²SCAN response to a field in VASP, with no result, 3 runs: 92 to 5,243 s each on 16 vCPUs (AMD EPYC, Intel Xeon).", "r²SCAN+rVV10 elastic constants in VASP, 6 runs (100 atoms): 659 to 1,701 s each on 16 vCPUs (AMD EPYC, Intel Xeon).", "HSE06 levels in VASP, 4 runs (100 atoms): 146 to 240 s each on 16 vCPUs (AMD EPYC).", "r²SCAN optical spectrum in VASP, 4 runs (100 atoms): 444 to 999 s each on 16 vCPUs (AMD EPYC, Intel Xeon).", "r²SCAN response to a field in VASP (100 atoms): 1,749 s on 16 vCPUs (Intel Xeon).", "r²SCAN+rVV10 force constants in VASP (100 atoms): 780 s on 16 vCPUs (AMD EPYC)."]}